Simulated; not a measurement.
{"film": "amorphous In–Ga oxide (In:Ga = 2:1)", "defect": "one H in an oxygen vacancy", "method": "Plane-wave PAW DFT in VASP 6.6.1, with the potentials In_d, Ga_d_GW, Zn, O and H, at 450 eV, in a periodic amorphous cell of about 72 metal atoms, made self-consistent at the one k-point (¼, ¼, ¼). Each run begins with a rough one in PBEsol, which in a charged cell gives a BRMIX warning, as it starts from neutral atoms. Every run is a single point at a structure that r²SCAN relaxed in our DFT code, in a cell that a learned potential had quenched. A defect's structure is a minimum from a search about one site. It needn't be the lowest there, nor its charge the stable one. The cell has one defect for about 100 O, and a uniform background cancels any charge. Its O are matched to the perfect film's by the least movement, which also names any vacant site, and a distance from the defect is from the nearest of that site and its H. r²SCAN and LAK are meta-GGAs, and HSE06 is a screened hybrid. A quadrupole coupling, as NMR sees it, is C_Q = eQV_zz/h, where V_zz is the largest principal value in size of the electric field gradient at the nucleus, with the atoms at rest and no spin. η is that tensor's asymmetry, from 0 to 1, and near 1 the sign of C_Q means little. Q is 2.85783 for ²H, −25.58 for ¹⁷O, 772 for ¹¹⁵In, 107 for ⁷¹Ga and 122 for ⁶⁷Zn, in mb (Pyykkö, Mol. Phys. 116, 1328, 2018), the last good to 8%. The cores are frozen, so their polarisation is left out. The atoms described are any H, any hydroxyl's O, the nearest metal to any H on metal and, where electrons are trapped, the nearby metal or pair of metals whose spheres gain most s electrons in r²SCAN. Beside an H, those must also match the metals that hold the electrons in our DFT code. If that leaves no O or no metal, the most changed one is added, which is that within 4 Å whose 1s level the defect moves most, up or down. In, Ga and Zn count as bonded to O within 2.65, 2.35 and 2.5 Å, and to H within 2.45, 2.2 and 2.25, and H to O within 1.3.", "film's_making": "The film is modelled by 8 cubic, periodic and stoichiometric cells of 180 atoms, with no surface and no hydrogen of their own. A learned potential cooled each from a melt, at 10 K/ps from 1,900 to 700 K, at no pressure. r²SCAN relaxed the cells to zero pressure, though a cube keeps a shear stress of about 1 GPa, and aged them: it put a vacancy (neutral, and +2) or a proton at each O, or a hydride beside each metal atom, relaxed, undid that and relaxed again, and kept any form that was over 0.04 eV lower with no O–O or metal–metal bond. A wider search can still find lower ones. A sputtered or ALD film isn't made so, and its structure may differ.", "known_errors": "Against PySCF's r²SCAN with all electrons in 11 small molecules, the gradients at In, Ga and Zn were on average 10 to 12% too small with the usual potentials, and 2 to 4% with semicore ones, which free the next s and p shells. With either they were about 4% too small at O, and 3% too large at H. In four cells of amorphous InGaZnO₄, semicore potentials raised In's by 10%, Ga's by 9% and Zn's by 4%. No value here is corrected for that. In five defects' cells with the usual potentials, a cutoff of 600 eV or four k-points moved an element's in r²SCAN by under 1% on average. No larger cell was tried, and no second code has repeated a film.", "lab_check": "Against seven measured couplings of Zn, Ga and O in crystalline oxides and hydroxides, r²SCAN's median miss was 20%, which misses our bar of 15%, LAK's 20% and HSE06's 18%. r²SCAN's were 20 to 26% too small at three Ga, 43% at the one Zn, and up to 17% too large at three O. With semicore potentials, which we tried afterwards, its median miss was 18%. We found none at In or H, or in a film.", "series": "Quadrupole couplings: single H atoms in oxygen vacancies in amorphous In–Ga oxide (In:Ga = 2:1)", "cell": {"name": "cell 6, site 120", "atoms_with_no_defect": "In48 Ga24 O108", "side_Å": 13.28, "film's_density_g/cm³": 6.44}, "charge": "−1", "hydrogen_is": "H on metal", "metals_about_the_vacant_site_in_the_perfect_film": "In2Ga", "atoms_within_4_Å_of_the_defect_or_described_below,_by_their_numbers_in_this_cell,_xyz_in_Å": "the vacant site: 0.25 -0.21 -0.07; H 179: 0.00 0.00 0.00; Ga 71: -1.59 -0.81 -0.24; In 27: 0.00 1.97 -0.06; In 26: 1.02 -1.21 1.82; O 164: -2.03 1.11 -0.76; O 165: -0.86 -2.10 1.23; O 118: 0.18 0.50 2.74; O 97: -1.55 -1.94 -1.72; In 39: 1.91 -2.58 -1.02; O 119: 2.93 -0.40 1.42; O 114: 1.80 2.33 0.98; O 117: -3.11 -0.84 0.80; O 88: 0.57 2.89 -1.74; O 140: -0.68 0.47 -3.38; O 80: -1.02 3.02 1.40; In 23: 3.45 1.31 0.30; In 4: -1.59 1.58 2.83; In 42: -0.25 -1.52 -3.44; O 176: 3.22 1.19 -1.80", "about_this_form": ["In r²SCAN this form's highest filled level lies over the conduction edge or within 0.3 eV of it, so in a larger cell the band may take its electrons.", "Its H is bonded as at charge +1, and metals nearby trap the two further electrons. Except in Ga-rich films with no In, such forms nearly always lie over their site's form at +1 in HSE06, even with the Fermi level at the conduction edge.", "The film doesn't go back once this defect is undone, so its changes include a lasting rearrangement."], "nuclei": [{"nucleus": "²H of atom 179", "is": "an H on metal", "neighbours_(and_how_many_O_each_metal_has)": "Ga at 1.80 Å (4 O), In at 1.97 Å (4 O), In at 2.41 Å (5 O); nearest O at 2.43 and 2.58 Å", "C_Q_MHz": {"r²SCAN": 0.035, "LAK": 0.036, "HSE06": 0.037}, "η": {"r²SCAN": 0.85, "LAK": 0.85, "HSE06": 0.81}}, {"nucleus": "¹⁷O of atom 119", "is": "the most changed O within 4 Å", "neighbours_(and_how_many_O_each_metal_has)": "Ga at 1.88 Å (4 O), In at 2.10 Å (5 O), In at 2.12 Å (5 O)", "from_the_defect_Å": 3.07, "in_the_perfect_film": "Ga at 1.93 Å (4 O), In at 2.11 Å (5 O), In at 2.28 Å (6 O), In at 2.44 Å (6 O)", "moved_from_there_Å": 0.33, "in_the_perfect_film_in_r²SCAN": {"C_Q_MHz": 2.16, "η": 0.64}, "C_Q_MHz": {"r²SCAN": 4.4, "LAK": 4.12, "HSE06": 4.57}, "η": {"r²SCAN": 0.13, "LAK": 0.19, "HSE06": 0.08}}, {"nucleus": "⁷¹Ga of atom 71", "is": "the nearest metal to an H on metal", "neighbours": "O at 1.85, 1.87, 2.03 and 2.08 Å; H at 1.80 Å; nearest metal In at 3.20 Å", "from_the_defect_Å": 1.8, "in_the_perfect_film": "O at 1.87, 1.88, 1.89, 2.08 and 2.13 Å; nearest metal In at 3.16 Å", "moved_from_there_Å": 0.09, "in_the_perfect_film_in_r²SCAN": {"C_Q_MHz": -18.3, "η": 0.91}, "C_Q_MHz": {"r²SCAN": -12.8, "LAK": -12.8, "HSE06": -13.3}, "η": {"r²SCAN": 0.79, "LAK": 0.8, "HSE06": 0.79}}, {"nucleus": "¹¹⁵In of atom 39", "is": "a metal with a share of the trapped electrons", "neighbours": "O at 2.12, 2.21 and 2.28 Å; nearest metal In at 3.28 Å", "from_the_defect_Å": 3.05, "in_the_perfect_film": "O at 2.07, 2.15, 2.16, 2.16 and 2.20 Å; nearest metal In at 3.24 Å", "moved_from_there_Å": 1.6, "s_electrons_gained_in_r²SCAN": 0.29, "in_the_perfect_film_in_r²SCAN": {"C_Q_MHz": 231, "η": 0.57}, "C_Q_MHz": {"r²SCAN": -288, "LAK": -295, "HSE06": -304}, "η": {"r²SCAN": 0.84, "LAK": 0.79, "HSE06": 0.8}}], "other_atoms_within_4_Å": {"columns": "the atom (and its neighbours), its distance from the defect in Å, C_Q in MHz in the perfect film in r²SCAN, the same here in r²SCAN, LAK and HSE06, and η here in r²SCAN", "rows": ["In 27 (4 O and 1 H, was 5 O) 1.97 -108 -177 -175 -188 0.72", "In 26 (5 O and 1 H, was 6 O) 2.27 143 238 234 246 0.29", "O 164 (In3Ga) 2.43 1.65 -1.82 -1.77 -1.80 0.68", "O 165 (In3Ga) 2.55 1.23 1.69 1.49 1.83 0.65", "O 118 (In3) 2.79 5.08 5.46 5.06 5.74 0.20", "O 97 (InGa2) 3.00 5.91 5.99 5.65 6.23 0.60", "O 114 (In3) 3.10 5.94 6.18 5.72 6.44 0.43", "O 117 (In2Ga) 3.32 4.51 4.38 4.08 4.60 0.65", "O 88 (In3) 3.42 5.82 5.66 5.21 5.92 0.46", "O 140 (In3) 3.48 4.31 3.96 3.53 4.26 0.72", "O 80 (In2Ga) 3.49 4.55 4.71 4.38 4.93 0.63", "In 23 (5 O) 3.55 236 248 245 259 0.45", "In 4 (5 O) 3.61 -175 -158 -157 -167 0.87", "In 42 (5 O) 3.66 265 -273 -271 -288 0.79", "O 176 (In2Ga) 3.71 3.78 4.54 4.17 4.77 0.17"]}, "run_times": ["r²SCAN ground state, with core levels and field gradients, in VASP, 2 runs (180 atoms): 545 to 634 s each on 16 vCPUs (Intel Xeon).", "LAK ground state, with core levels and field gradients, in VASP (180 atoms): 868 s on 16 vCPUs (AMD EPYC).", "HSE06 ground state, with core levels and field gradients, in VASP (180 atoms): 2,652 s on 16 vCPUs (AMD EPYC)."]}